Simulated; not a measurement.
{"formula": "Ba2NpRuO6", "space_group": "Fm-3m", "property": "magnetic ground state among collinear orders", "method": {"name": "r²SCAN+U (U = 1 eV on Np)", "program": "dft", "known_error": "Our tests don't give its error for the magnetic order of a compound of Np or Pu, and it can choose the wrong order, or give one to a crystal that really has none."}, "notes": ["The moments are spins alone, and a site's is that within a sphere whose radius is about 0.4 of its atom's shortest bond. That holds only a third to three quarters of a 4d or 5d ion's spin.", "The values with spin–orbit coupling rest on a further run, with no atom moved and the spins started along c. All the others leave it out. A small change in an actinide's spin doesn't show that the coupling matters little.", "The polarisation is averaged over about 0.1 eV.", "The moments on neptunium are the spins alone, without the orbital moment, which opposes the spin and is usually as large or larger. The real moments on neptunium, and their order, may be quite different, or they may vanish.", "The magnetic orders were compared without spin–orbit coupling, which is strong on Ru, and can change which is lowest."], "caution": "Some of these results are doubtful; see the notes after them.", "values": {"magnetic_order": "ferrimagnetic", "kind_of_order_is_decided_in_this_method": true, "net_moment_μB_per_formula_unit": 1.0, "magnetisation_T": 0.079, "site_moments_μB": {"Np": 2.43, "Ru": -1.05, "O": -0.08}, "spin_polarisation_at_fermi_level_percent": 100, "whole_band_gap_of_the_insulating_spin_eV": 2.61, "with_spin_orbit": {"sizes_of_spin_moments_μB": {"Np": 2.27, "Ru": 1.04}, "net_spin_moment_μB_per_formula_unit": 0.87}, "without_it_on_the_same_k_points": {"sizes_of_spin_moments_μB": {"Np": 2.43, "Ru": 1.06}, "net_spin_moment_μB_per_formula_unit": 1.0}, "list_of_orders": [{"order": "the ground state's order (spins opposed in all of the Np–Ru pairs at 4.20 Å)", "energy_meV_per_magnetic_atom": 0}, {"order": "spins opposed in 2/3 of the Np–Ru pairs at 4.20 Å", "energy_meV_per_magnetic_atom": 98}, {"order": "spins opposed in half of the Np–Ru pairs at 4.20 Å", "energy_meV_per_magnetic_atom": 111}, {"order": "spins opposed in 1/3 of the Np–Ru pairs at 4.20 Å", "energy_meV_per_magnetic_atom": 129}]}, "structure": {"cell": {"a": 8.399}, "sites": [["Ba", "8c", 0.25, 0.25, 0.25], ["Np", "4a", 0, 0, 0], ["Ru", "4b", 0.5, 0.5, 0.5], ["O", "24e", 0.2614, 0, 0]], "relaxed_in": "r²SCAN+U (U = 1 eV on Np)", "starting_structure": "a calculated one from the Alexandria database"}, "ground_state": {"method": "r²SCAN+U", "program": "dft", "energy_above_hull_meV_per_atom": 0}, "notes_on_the_results": {"notes": ["By their coarse meshes of k-points, the list's energies can be several meV off.", "Spins are opposed in all of the Np–Ru pairs at 4.20 Å and in none of the Np–Np pairs at 5.94 Å. The pairs that O bridges at over 140° are Np–O–Ru at 4.20 Å (180°), all opposed.", "This is the lowest state found from seven collinear starts. The list's distances and energies, per Np or Ru atom, are from rougher runs with fewer k-points, on the structure relaxed from parallel spins. Some spins of a parallel start turned over by themselves, so there is no relaxed parallel state to compare with. The list leaves out further states, from +147 up.", "The electrons with a U may settle in several states, and this is the lowest that a search found in this cell.", "It is a half-metal, with its gap in the minority spin.", "The crystal comes out as a metal with its U, which suits insulators: a U favours moments, and an order of charges or orbitals that would open a gap can be missed."]}}